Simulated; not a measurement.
{"formula": "Ag3CuS2", "space_group": "I4_1/a", "property": "electric field gradients and quadrupole couplings", "method": {"name": "r²SCAN", "program": "dft", "known_error": "In our tests on 74 crystals, 83 quadrupole couplings of various elements lay typically 10% from the measured ones, and within 25% four times in five, though small ones can be far off."}, "notes": ["The gradients are for atoms at rest. Vzz is the tensor's principal value of largest size. A coupling is the size of eQVzz/h, for the isotope's tabulated quadrupole moment Q (Stone, IAEA, INDC(NDS)-0833, 2021). A site's number counts its element's sites in the structure's order.", "The remaining notes are on the crystal's structure and ground state.", "r²SCAN puts Cu's and Ag's filled d levels too high, so such a compound's gap is typically 0.6 to 1.1 eV too narrow, and can close."], "caution": "Some of these results are doubtful; see the notes after them.", "structure": {"origin_choice": 2, "cell": {"a": 9.183, "c": 10.935}, "sites": [["Ag", "8c", 0, 0, 0], ["Ag", "16f", 0.1421, 0.0044, 0.5757], ["Cu", "8e", 0, 0.25, 0.4723], ["S", "16f", 0.0145, 0.4847, 0.7776]], "relaxed_in": "r²SCAN", "starting_structure": "a calculated one from the Materials Project"}, "values": {"sites": {"Ag1": {"Vzz_1e21_V_per_m2": -16.6, "asymmetry": 0.06}, "Ag2": {"Vzz_1e21_V_per_m2": 11.0, "asymmetry": 0.43}, "Cu": {"Vzz_1e21_V_per_m2": -7.96, "asymmetry": 0.13, "Vzz_axis": "at right angles to c (towards a neighbouring S)", "isotope": "63Cu", "quadrupole_coupling_size_MHz": 42.4, "highest_NQR_line_MHz": 21.2}, "S": {"Vzz_1e21_V_per_m2": 3.41, "asymmetry": 0.93, "isotope": "33S", "quadrupole_coupling_size_MHz": 5.72, "highest_NQR_line_MHz": 3.25}}}, "ground_state": {"method": "r²SCAN", "program": "dft", "energy_above_hull_meV_per_atom": 13, "magnetic_order": "none"}, "notes_on_the_results": {"notes": ["Among the atoms of Cu, Vzz lies along 2 different directions.", "By Löwdin's projections, Cu's d orbitals hold 9.75 electrons, and dxy + dx²−y² − (dxz + dyz)/2 − dz² is +0.19, with z along the axis of Vzz. These counts move charge from anions to cations, so they compare only between sites with like neighbours, and to about 0.03 electron. A positive imbalance makes Vzz more positive, but uneven p orbitals, which aren't counted, often outweigh it.", "Where the asymmetry is near 1, Vzz's sign and axis say little.", "The remaining notes are on the crystal's structure and ground state.", "The crystal's relaxation moved far from the starting structure."]}, "run_times": {"this_property": ["r²SCAN single point with electric field gradients (24 atoms, 96 k-points): 13 s on 16 vCPUs (AMD EPYC).", "r²SCAN single point (24 atoms, 96 k-points): 17 s on 16 vCPUs (AMD EPYC).", "Together these used 8.0 vCPU-minutes."]}}